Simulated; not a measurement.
{"formula": "MgZnSeS", "space_group": "R3m", "property": "point defect", "of": {"defect": "Se vacancy"}, "method": {"name": "r²SCAN supercell at one k-point, searched from several starting structures in PBEsol, corrected for its size, and set against HSE06's band edges", "program": "VASP 6.6.1, with our DFT code for the band edges and the permittivity, and pydefect 0.10.1 for the correction", "known_error": "Seven anion vacancies' levels were 0.6 eV from measured ones on average; formation energies were 0.5 eV off for Schottky and Frenkel pairs, nearly all in halides, and a like calculation of neutral oxygen vacancies was 0.8 eV off."}, "notes": ["Charges from +2 to −4 were calculated, in a supercell of 48 atoms whose images lie 10.6 Å apart. There, at one mean-value k-point, away from Γ, VASP relaxed 19 defect structures with PBEsol, and then, with r²SCAN, the best at each charge that the defect held. A relaxation stops, often at its first step in the second functional, once it is predicted to gain under 4 meV more in the first or 8 meV in the second, and that gain is counted. One that runs out of steps may have up to 50 meV left. The size correction (after Kumagai and Oba) uses a static permittivity of 7.6 to 7.9 by axis.", "The remaining notes are on the crystal's structure and ground state.", "The gap in r²SCAN is typically 20 to 30% too narrow, by our tests."], "caution": "Some of these results are doubtful; see the notes after them.", "values": {"host_band_gap_eV": 3.02, "stable_charges": [2, 0, -1, -2], "transition_levels": [{"charges": "+2/0", "above_valence_band_eV": 1.71, "below_conduction_band_eV": 1.32}, {"charges": "0/-1", "above_valence_band_eV": 2.76, "below_conduction_band_eV": 0.26}, {"charges": "-1/-2", "above_valence_band_eV": 2.84, "below_conduction_band_eV": 0.18}], "formation_energy_with_fermi_level_at_valence_band_top_eV": {"+2": -0.85, "+1": 1.18, "0": 2.56, "-1": 5.33, "-2": 8.17}, "formation_energy_with_fermi_level_in_mid_gap_eV": 2.18, "growth_for_these_energies": {"favours_the_defect": "most", "chemical_potentials_from_elements_at_0_K_eV": {"Se": -1.7}, "in_equilibrium_with": ["the phases into which the crystal would decompose, in its place", "elemental Zn", "solid ZnSe from the Materials Project"]}, "opposite_growth": {"chemical_potentials_from_elements_at_0_K_eV": {"Se": 0.0}, "in_equilibrium_with": ["the phases into which the crystal would decompose, in its place", "elemental Se"], "adds_to_formation_energy_eV": 1.7}, "unpaired_electrons": {"+2": 0, "0": 0, "-1": 1, "-2": 0}, "capture_of_a_carrier": {"charge_before": 1, "captures": "electron", "zero_phonon_line_eV": 1.64, "relaxation_energy_eV": 1.21, "mean_phonon_energy_meV": 13, "huang_rhys_factor": 93.5, "classical_barrier_to_nonradiative_capture_eV": 0.04, "emission_peak_if_radiative_eV": null, "emission_width_at_300_K_eV": null}}, "structure": {"cell": {"a": 4.011, "c": 19.619}, "sites": [["Mg", "3a", 0, 0, 0], ["Zn", "3a", 0, 0, 0.4923], ["Se", "3a", 0, 0, 0.8683], ["S", "3a", 0, 0, 0.3731]], "relaxed_in": "r²SCAN", "starting_structure": "a calculated one from the Alexandria database"}, "ground_state": {"method": "r²SCAN", "program": "our DFT code", "energy_above_hull_meV_per_atom": 26, "magnetic_order": "none"}, "notes_on_the_results": {"notes": ["Aligned by the mean electrostatic potential, HSE06's valence-band top lies 0.36 eV below r²SCAN's, and its conduction-band bottom 0.13 eV above r²SCAN's, whose gap is 2.53 eV with the supercell's settings. Unless it is said below, a deep level stays put while those edges move, so its depth changes by that edge's shift.", "The level (+2/0) takes more than one electron at once (negative U), and there the charge +1 lies 0.32 eV higher.", "At a charge of +2, its 3 nearest Zn (at first 2.46 Å away) move about 0.6 Å outwards, and its nearest Mg (at first 2.58 Å away) moves about 0.7 Å outwards. At a charge of 0, its 3 nearest Zn (at first 2.46 Å away) move by up to 0.5 Å outwards and 0.7 Å inwards, and its nearest Mg (at first 2.58 Å away) moves about 0.25 Å inwards. At a charge of −1, with one unpaired electron and 51% of the atoms' spin on two Zn, its 3 nearest Zn (at first 2.46 Å away) move by 0.4 to 0.8 Å inwards, and its nearest Mg (at first 2.58 Å away) moves about 0.35 Å inwards. At a charge of −2, its 3 nearest Zn (at first 2.46 Å away) move by 0.4 to 0.7 Å inwards, and its nearest Mg (at first 2.58 Å away) moves about 0.4 Å inwards.", "These energies put the crystal 26 meV per atom above its competing phases of other formulas, which is within the functional's error, so it is taken as level with them, which narrows the chemical potentials' range or fixes them.", "At a charge of +1 the defect can capture an electron from the conduction-band bottom, which frees 1.64 eV. The atoms then move, by 11.4 amu^½ Å in mass-weighted distance, and give 1.21 eV to phonons, so the emission peaks at 0.43 eV. Of that relaxation, 0.13 eV is the correction for the cell's size, mostly for the ions' polarisation beyond it. The motion and its forces are only those within the cell. By the forces that set off that motion, the phonons' mean energy is 13 meV, and so the Huang–Rhys factor is 93. That makes the band 0.30 eV wide at half its height in the cold, and 0.60 eV at 300 K. The two states' parabolas cross 0.04 eV up, which is the classical barrier to capture without light. Any error in HSE06's gap passes into these energies. This capture is at the level (+1/0), 1.38 eV above the valence-band top and 1.64 eV below the conduction-band bottom. That isn't among the levels above, since the state at a charge of +1 misses being stable by 0.32 eV where it comes nearest. In that state, with one unpaired electron and 31% of the atoms' spin on one Zn and one Mg, its 3 nearest Zn (at first 2.46 Å away) move by 0.1 to 0.4 Å outwards, and its nearest Mg (at first 2.58 Å away) moves about 0.1 Å inwards. Stiff modes rule the phonons' mean energy, so the Huang–Rhys factor is a lower bound. By these energies so much of what the capture frees goes to phonons that it would hardly give light, so its peak and width are only for information. In our tests in GaN, this method's emission peaks were 0.15 to 0.9 eV too low.", "That near the conduction-band bottom, and at so high a charge, (−1/−2) may not lie in the gap at all, given the error of the correction for the cell's size.", "With the Fermi level at the valence-band top, the formation energy is 12.30 eV at a charge of −3 and 16.32 eV at −4. By these runs those charges are never stable, and in a larger cell the defect may not keep them.", "With the Fermi level less than 0.42 eV above the valence-band top its energy is below zero, so it would form until it had pushed the Fermi level back.", "The charge −1 is stable by only 0.04 eV, which is within this method's error, so it may not be stable at all. HSE06 often makes so wide a gap too narrow, by a few tenths of an eV or, in the widest, by over 2 eV, so levels may lie further from one edge or both than is given, and one just inside the true gap may be missed. The edges' error also passes into the formation energies of charged states, and of those with a shallow or localised carrier."]}, "run_times": {"this_property": ["Our DFT code, r²SCAN single point (4 atoms, 108 k-points): 4 s on 4 vCPUs (AMD EPYC).", "Our DFT code, HSE06 single point (4 atoms, 108 k-points): 11 s on 16 vCPUs (AMD EPYC).", "Our DFT code, r²SCAN single point with band energies (4 atoms, 196 k-points, bands at 4 k-points): 5 s on 4 vCPUs (AMD EPYC).", "Our DFT code, r²SCAN DFPT Γ-point phonons, permittivity and Born charges with their ground state (4 atoms, 196 k-points, further k-points of its own for the field's response): 27 s on 4 vCPUs (AMD EPYC).", "pydefect, finite-size charge corrections, 23 runs: 1 to 4 s each on 4 vCPUs, summing to 56 s.", "Its runs, timed or not, include those on the perfect crystal, and any on an element, but not those behind its hull of competing phases."]}}